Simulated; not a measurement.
{"material": "amorphous SiO₂/largely crystalline HfO₂ with an oxide layer of 75% Ba and 25% Mg", "family": "dipole layers between amorphous silica and largely crystalline hafnia", "design": {"dopant": "Ba", "codopant": "Mg", "share": 25}, "added_cations_1e14_per_cm2": {"Ba": 5.44, "Mg": 1.81}, "method": "Learned potentials made this structure. NEP89 quenched the two films, and PET-MAD relaxed them, and then, with every mass set to 25 u, melted the middle of the stack at 5000 K, held it at 3200 K for 4.5 ps, cooled it to 1400 K in 9 ps and then to 100 K, and relaxed it. r²SCAN at 500 eV (PAW, Γ point, dipole correction) then relaxed it for up to 12 steps, towards 0.12 eV/Å. Atoms tagged 0 stayed where the potentials put them, and those tagged 2 moved as one body. The undoped stacks' and crystalline oxides' values were calculated beforehand in the DFT code, with the same PAW files. A threshold shift is the vacuum step of a blank, which is the same stack with a layer of HfO₂, less this stack's.", "check_against_measurements": "This method missed its check: for six elements, differences between mean shifts were 0.32 V off, where 0.25 was allowed and predicting no change gives 0.44. That supports a large change's direction, and not its size. The other quantities are unchecked. No measured shift was compared for Ba.", "limits": "There is no silicon channel, gate metal or fixed charge, and the layer was put at the interface by hand. The potentials have no explicit long-range electrostatics. PET-MAD's energies favour large dipoles more than r²SCAN's do, so it probably exaggerates differences between layers. The slab's free faces can set its gap. The melt's height is fixed by an assumed volume for each oxide, which the added thickness mostly repeats.", "note": "This is one small glass. Its step scatters from glass to glass by 0.6 to 1.2 V, depending on the layer, so only the mean of many is a prediction. A state's shares are as the DFT code divides it among the atoms, and another division would give other shares.", "zero_of_the_shifts": "The blank only adds HfO₂ to HfO₂, which should shift nothing, yet its vacuum step lies 0.26 ± 0.05 V from that of the stack with no layer, for an unknown cause. So the zero of these shifts is unsure by about that much, and those from the blank were mostly more negative than the measured ones.", "threshold_shift_of_all_cells_V": {"mean": -1.314, "standard_error": 0.082, "cells": 126, "mean_from_the_stack_with_no_layer": -1.048}, "r2SCAN": {"vacuum_step_hafnia_less_silica_eV": 1.449, "slab_gap_eV": 2.873, "highest_filled_state_shares": {"Si": 0.0, "O": 0.95, "Hf": 0.04, "Mg": 0.0, "Ba": 0.0}, "lowest_empty_state_shares": {"Si": 0.26, "O": 0.7, "Hf": 0.0, "Mg": 0.0, "Ba": 0.04}, "threshold_shift_V": -3.361, "largest_force_left_eV_per_angstrom": 0.106, "dopants": {"Ba": {"effective_coordination_number": 5.23, "oxygen_bond_angstrom": 2.668, "share_of_its_oxygens_on_Si": 0.5, "share_of_its_oxygens_on_Hf": 0.62}, "Mg": {"effective_coordination_number": 4.33, "oxygen_bond_angstrom": 2.029, "share_of_its_oxygens_on_Si": 0.67, "share_of_its_oxygens_on_Hf": 0.56}}, "Si_O_Si_bridges": 42, "oxygens_on_one_Si": 12, "O_O_bonds": 0}, "structure_from_the_learned_potentials": {"cell_angstrom": [10.5, 10.5, 29.0], "elements": "Si Si O O O O Si Si O Si Si Si O O Si O O O O O Si Si Si O Si Si O O Si Si O Si O O O O O Si Si O O O O O O O O O O O Si O Si O O O Si O O O Si O O O O O O O O Si Si O O O O O O O O Hf Hf O Hf Hf O O Hf O O Hf Hf O O O Hf O O O O O O O Hf O O Hf Hf Hf Hf O O Hf Hf O O O Hf Hf O O O O O O Hf O O Hf Hf O O O O Hf O O Hf O O O Hf O Hf O Mg O O Ba Ba O Ba Ba O Ba O O O O Mg Ba", "tags": "0101000101110111110101010110000011101111000110111011010110100001100110101222221122222221122112121212111111122221122122211121221212122111112211111111111111111111", "positions_angstrom": [[0.085, 1.847, 6.11], [0.964, 7.964, 8.972], [5.733, 1.923, 8.773], [1.546, 3.924, 11.389], [9.48, 2.924, 5.479], [9.494, 8.159, 6.05], [8.336, 3.964, 6.106], [10.326, 9.089, 11.295], [6.788, 7.422, 5.821], [3.059, 3.266, 11.23], [6.889, 2.1, 9.889], [3.186, 0.685, 12.918], [6.843, 3.628, 5.532], [10.244, 6.203, 14.408], [6.26, 0.857, 12.638], [4.183, 4.001, 12.186], [6.64, 4.954, 12.486], [10.141, 0.088, 11.666], [8.656, 5.58, 6.002], [1.17, 9.637, 15.271], [0.212, 9.227, 6.402], [10.47, 4.37, 11.157], [4.4, 2.756, 8.378], [9.052, 3.915, 11.914], [8.275, 7.118, 6.482], [8.925, 6.978, 9.51], [9.055, 8.382, 10.372], [4.267, 8.167, 5.039], [3.259, 9.254, 5.789], [3.869, 7.798, 8.158], [1.657, 8.867, 5.678], [5.261, 3.991, 5.793], [5.29, 4.365, 14.629], [8.062, 5.891, 10.323], [7.302, 10.255, 13.23], [4.216, 2.88, 5.168], [4.786, 0.309, 13.006], [5.546, 3.9, 13.154], [7.015, 8.514, 13.11], [3.603, 3.322, 9.678], [1.594, 2.156, 5.561], [10.28, 0.24, 5.914], [2.362, 7.375, 8.586], [6.518, 1.001, 11.022], [0.122, 8.286, 12.706], [8.092, 7.309, 8.103], [8.327, 1.639, 9.277], [1.136, 8.614, 10.423], [6.897, 3.61, 10.358], [3.715, 9.208, 7.36], [7.706, 4.638, 11.322], [6.158, 8.432, 11.76], [5.203, 6.975, 5.718], [6.271, 8.216, 14.49], [8.313, 3.641, 7.687], [0.507, 0.476, 17.283], [10.315, 10.313, 15.916], [0.012, 2.103, 7.712], [10.42, 6.699, 8.954], [4.516, 6.73, 7.158], [3.172, 1.799, 5.838], [5.078, 5.465, 5.093], [3.427, 1.845, 7.449], [10.407, 5.953, 11.676], [10.076, 3.755, 9.658], [3.462, 0.288, 5.282], [4.916, 3.97, 7.405], [2.579, 1.306, 14.27], [6.273, 2.4, 13.157], [9.313, 2.744, 8.58], [9.85, 6.872, 13.053], [0.502, 9.185, 8.02], [0.321, 4.815, 18.058], [4.29, 4.304, 22.148], [1.813, 2.549, 23.906], [4.622, 6.054, 23.96], [9.872, 2.546, 23.96], [1.813, 6.051, 23.906], [5.664, 9.535, 20.077], [9.457, 6.108, 18.793], [3.179, 9.551, 22.433], [7.062, 9.552, 23.904], [5.767, 7.8, 23.534], [0.516, 4.296, 23.535], [4.29, 0.802, 22.149], [1.762, 7.801, 21.947], [0.515, 7.797, 23.534], [2.847, 7.814, 18.356], [9.868, 0.92, 14.857], [0.518, 0.797, 23.536], [8.43, 9.55, 22.433], [3.694, 2.312, 16.564], [5.408, 4.167, 18.014], [9.542, 0.798, 22.148], [4.179, 2.51, 18.653], [7.012, 7.797, 21.947], [5.403, 7.831, 18.186], [1.813, 9.549, 23.906], [2.83, 0.752, 18.402], [7.064, 6.052, 23.907], [8.088, 7.728, 18.328], [2.911, 9.512, 20.31], [6.844, 4.257, 19.727], [3.943, 5.998, 16.531], [5.408, 0.77, 18.288], [1.511, 7.824, 19.862], [1.462, 4.328, 19.763], [3.179, 6.053, 22.433], [5.765, 0.8, 23.535], [4.621, 9.55, 23.96], [7.06, 2.549, 23.905], [4.193, 9.498, 18.633], [9.309, 9.411, 18.523], [9.873, 6.048, 23.958], [1.762, 4.3, 21.95], [5.655, 5.982, 19.932], [8.429, 2.547, 22.434], [8.43, 6.048, 22.432], [4.619, 2.553, 23.961], [9.151, 9.312, 16.402], [2.92, 2.503, 20.328], [0.363, 9.688, 19.85], [9.54, 4.296, 22.149], [8.11, 2.582, 20.235], [3.179, 2.552, 22.433], [7.012, 0.799, 21.948], [0.463, 2.522, 19.568], [5.764, 4.301, 23.536], [2.585, 0.644, 16.266], [7.01, 4.302, 21.95], [8.146, 6.035, 20.362], [1.762, 0.802, 21.948], [9.54, 7.799, 22.146], [6.714, 7.778, 19.848], [0.142, 7.733, 18.249], [2.874, 6.098, 20.264], [6.866, 0.849, 19.81], [2.951, 4.264, 18.429], [4.291, 7.802, 22.146], [9.872, 9.548, 23.96], [1.49, 0.878, 19.895], [0.356, 6.081, 20.266], [4.116, 6.062, 18.544], [8.183, 9.491, 20.282], [0.59, 0.029, 13.444], [5.647, 2.574, 20.041], [8.04, 4.757, 18.11], [6.677, 6.293, 16.064], [6.575, 10.371, 16.023], [3.022, 1.729, 11.663], [1.596, 7.094, 16.042], [6.658, 9.354, 9.467], [8.115, 0.562, 18.203], [3.673, 7.819, 11.898], [2.39, 9.851, 12.601], [3.919, 9.786, 16.507], [4.67, 7.985, 9.502], [8.292, 7.448, 12.987], [4.239, 4.12, 16.224], [9.488, 2.732, 17.424]]}, "structure_after_r2SCAN": {"cell_angstrom": [10.5, 10.5, 29.0], "elements": "Si Si O O O O Si Si O Si Si Si O O Si O O O O O Si Si Si O Si Si O O Si Si O Si O O O O O Si Si O O O O O O O O O O O Si O Si O O O Si O O O Si O O O O O O O O Si Si O O O O O O O O Hf Hf O Hf Hf O O Hf O O Hf Hf O O O Hf O O O O O O O Hf O O Hf Hf Hf Hf O O Hf Hf O O O Hf Hf O O O O O O Hf O O Hf Hf O O O O Hf O O Hf O O O Hf O Hf O Mg O O Ba Ba O Ba Ba O Ba O O O O Mg Ba", "tags": "0101000101110111110101010110000011101111000110111011010110100001100110101222221122222221122112121212111111122221122122211121221212122111112211111111111111111111", "positions_angstrom": [[0.085, 1.847, 6.11], [0.958, 7.951, 8.976], [5.733, 1.923, 8.773], [1.51, 3.897, 11.372], [9.48, 2.924, 5.479], [9.494, 8.159, 6.05], [8.336, 3.964, 6.106], [10.328, 9.069, 11.302], [6.788, 7.422, 5.821], [3.02, 3.225, 11.207], [6.88, 2.085, 9.907], [3.095, 0.647, 12.857], [6.843, 3.628, 5.532], [10.144, 6.093, 14.313], [6.215, 0.849, 12.652], [4.142, 3.941, 12.168], [6.58, 4.938, 12.477], [10.122, 0.077, 11.624], [8.656, 5.58, 6.002], [0.859, 9.683, 15.178], [0.212, 9.227, 6.402], [10.435, 4.357, 11.153], [4.4, 2.756, 8.378], [9.017, 3.895, 11.899], [8.275, 7.118, 6.482], [8.924, 6.958, 9.521], [9.056, 8.363, 10.361], [4.267, 8.167, 5.039], [3.259, 9.254, 5.789], [3.869, 7.798, 8.158], [1.657, 8.867, 5.678], [5.261, 3.991, 5.793], [5.171, 4.319, 14.62], [8.023, 5.872, 10.304], [7.216, 10.228, 13.265], [4.216, 2.88, 5.168], [4.716, 0.354, 13.03], [5.493, 3.873, 13.152], [6.947, 8.513, 13.064], [3.584, 3.328, 9.657], [1.594, 2.156, 5.561], [10.28, 0.24, 5.914], [2.362, 7.375, 8.586], [6.492, 0.986, 11.029], [0.07, 8.238, 12.687], [8.092, 7.309, 8.103], [8.319, 1.64, 9.273], [1.124, 8.592, 10.421], [6.875, 3.598, 10.355], [3.715, 9.208, 7.36], [7.668, 4.63, 11.328], [6.198, 8.499, 11.644], [5.203, 6.975, 5.718], [6.005, 8.139, 14.3], [8.313, 3.641, 7.687], [0.172, 0.557, 17.144], [9.988, 10.382, 15.786], [0.012, 2.103, 7.712], [10.411, 6.687, 8.924], [4.516, 6.73, 7.158], [3.172, 1.799, 5.838], [5.078, 5.465, 5.093], [3.427, 1.845, 7.449], [10.338, 5.945, 11.607], [10.06, 3.756, 9.644], [3.462, 0.288, 5.282], [4.916, 3.97, 7.405], [2.324, 1.275, 14.126], [6.259, 2.4, 13.147], [9.313, 2.744, 8.58], [9.768, 6.848, 13.006], [0.502, 9.185, 8.02], [-0.062, 4.823, 18.003], [3.859, 4.309, 22.078], [1.382, 2.554, 23.836], [4.191, 6.058, 23.889], [9.441, 2.551, 23.89], [1.383, 6.056, 23.836], [5.248, 9.539, 20.021], [9.071, 6.112, 18.731], [2.748, 9.555, 22.362], [6.631, 9.557, 23.834], [5.336, 7.804, 23.464], [0.085, 4.301, 23.465], [3.859, 0.806, 22.079], [1.331, 7.806, 21.877], [0.084, 7.802, 23.464], [2.466, 7.808, 18.303], [9.632, 1.0, 14.703], [0.087, 0.802, 23.465], [7.999, 9.554, 22.362], [3.324, 2.334, 16.469], [5.035, 4.146, 17.938], [9.111, 0.803, 22.078], [3.782, 2.52, 18.591], [6.582, 7.802, 21.877], [5.023, 7.86, 18.106], [1.382, 9.554, 23.836], [2.451, 0.758, 18.322], [6.633, 6.057, 23.837], [7.692, 7.736, 18.222], [2.486, 9.522, 20.233], [6.444, 4.257, 19.659], [3.608, 5.992, 16.437], [5.02, 0.772, 18.218], [1.105, 7.829, 19.8], [1.06, 4.329, 19.704], [2.748, 6.058, 22.363], [5.334, 0.805, 23.465], [4.19, 9.555, 23.889], [6.629, 2.554, 23.834], [3.797, 9.508, 18.593], [8.909, 9.414, 18.428], [9.442, 6.052, 23.887], [1.331, 4.305, 21.879], [5.242, 5.99, 19.836], [7.998, 2.552, 22.364], [7.999, 6.053, 22.362], [4.188, 2.558, 23.891], [8.819, 9.389, 16.276], [2.505, 2.508, 20.248], [-0.043, 9.714, 19.727], [9.109, 4.301, 22.079], [7.698, 2.588, 20.129], [2.749, 2.557, 22.362], [6.581, 0.804, 21.878], [0.061, 2.522, 19.489], [5.334, 4.306, 23.466], [2.229, 0.667, 16.21], [6.579, 4.306, 21.88], [7.728, 6.052, 20.278], [1.331, 0.807, 21.878], [9.11, 7.804, 22.075], [6.323, 7.79, 19.778], [-0.249, 7.733, 18.171], [2.458, 6.102, 20.185], [6.467, 0.862, 19.739], [2.564, 4.272, 18.369], [3.86, 7.807, 22.076], [9.441, 9.552, 23.889], [1.096, 0.89, 19.833], [-0.058, 6.088, 20.211], [3.709, 6.056, 18.486], [7.776, 9.484, 20.185], [0.505, 0.191, 13.414], [5.228, 2.58, 19.983], [7.644, 4.779, 18.033], [6.301, 6.338, 16.137], [6.154, 10.31, 16.012], [2.979, 1.671, 11.57], [1.276, 7.158, 16.021], [6.676, 9.364, 9.421], [7.71, 0.557, 18.112], [3.781, 7.808, 11.99], [2.367, 9.782, 12.532], [3.539, 9.782, 16.434], [4.684, 7.983, 9.488], [8.221, 7.454, 12.972], [3.957, 4.116, 16.135], [9.104, 2.747, 17.354]]}, "run_times": ["melt and quench of 2 cells with the learned potential PET-MAD, 64 runs (160 atoms): 1,938 to 5,224 s each on 4 vCPUs (AMD EPYC, Intel Xeon).", "r²SCAN relaxation, 127 runs (160 atoms): 118 to 1,087 s each on 16 vCPUs (AMD EPYC, Intel Xeon).", "HSE06 single point, 4 runs (160 atoms): 480 to 941 s each on 16 vCPUs (AMD EPYC, Intel Xeon)."]}